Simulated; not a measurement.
{"formula": "EuPtSb", "space_group": "Pnma", "property": "Mössbauer parameters", "of": {"nucleus": "151Eu"}, "method": {"name": "r²SCAN", "program": "dft", "known_error": "In our tests its isomer shifts missed 26 measured ones by 1.3 mm/s on average, of a range of 14."}, "notes": ["The parameters are for atoms at rest. Velocities are for the γ ray of 21.54 keV. The coupling is eQVzz, for the ground level's tabulated quadrupole moment Q of +903 mb (Stone, IAEA, INDC(NDS)-0833, 2021).", "The isomer shift is against EuF₃, from the density at the nucleus by a straight line that is fitted to the measured shifts of 26 sites. It spreads the shifts of Eu(II) about half as widely again as they are measured. For Eu(III) it has held only in oxides and a fluoride. Beside Cl and Br, r²SCAN left that ion partly divalent, and its shift 4 mm/s too low. We haven't compared this nucleus's calculated couplings with measured ones.", "Spin–orbit coupling is left out, which can move the gradients at and beside Eu, Pt and Sb. In our tests it moved some heavy elements' by next to nothing, and Bi's in Bi₂Se₃ by over half.", "The gradients are those of the magnetic state, whose order, uneven filling of the orbitals or slight distortion can give a site a gradient or an asymmetry that the structure's symmetry forbids.", "In a metal, Eu that is really trivalent or of intermediate valence can come out too nearly divalent, with a shift that is several mm/s too low.", "Where the asymmetry is near 1, the signs and Vzz's axis say little.", "A range runs over a site's atoms, which the magnetic state makes differ.", "The remaining notes are on the crystal's structure and ground state.", "r²SCAN puts Eu's filled 4f levels too high, which narrows the gap of a compound of divalent Eu or closes it, and its volume can be 5% too small. It also binds trivalent Eu too weakly, by about 0.6 eV for each Eu atom beyond its usual error, in our test against measurement.", "r²SCAN can choose the wrong magnetic order in a metal."], "caution": "The crystal's structure or ground state is in some doubt; see the notes after the results.", "structure": {"cell": {"a": 7.583, "b": 4.659, "c": 7.94}, "sites": [["Eu", "4c", 0.0089, 0.25, 0.1977], ["Pt", "4c", 0.3041, 0.25, 0.9156], ["Sb", "4c", 0.1861, 0.25, 0.5907]], "relaxed_in": "r²SCAN", "starting_structure": "a calculated one from the Materials Project"}, "values": {"sites": {"Eu": {"isomer_shift_mm_per_s": -8.5, "quadrupole_coupling_mm_per_s": {"from": -3.1, "to": -2.73}, "Vzz_1e21_V_per_m2": {"from": -2.47, "to": -2.18}, "asymmetry": {"from": 0.61, "to": 0.81}, "Vzz_axis": "at 24° to its shortest bond (to Pt)"}}}, "ground_state": {"method": "r²SCAN", "program": "dft", "energy_above_hull_meV_per_atom": 0, "magnetic_order": "antiferromagnetic"}, "notes_on_the_results": {"notes": ["No hyperfine field is given, since in our tests at Eu and Gd its contact part was 3 to 8 times the whole measured field.", "The remaining notes are on the crystal's structure and ground state.", "Only estimates put some other structures of this formula higher, so one may still be lower. They rest on stored DFT results in the DFT code's r²SCAN.", "Spin–orbit coupling takes the ground state's density of states at the Fermi level from 0.76 to 1.12 per eV per atom. So large a change may come from a sharp peak, and is then unreliable."]}, "run_times": {"this_property": ["r²SCAN single point with electric field gradients, 2 runs (24 atoms, spin-polarised): 3.5 min (192 k-points) and 9.2 min (350 k-points) on 16 vCPUs (AMD EPYC)."]}}